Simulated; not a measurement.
{"formula": "HfVRh4Zn2", "space_group": "P4/mmm", "property": "plasma frequency and Fermi velocity", "method": {"name": "r²SCAN", "program": "The DFT code and BoltzTraP2 26.3.1", "known_error": "In our tests on 28 metals, its plasma frequencies missed the measured ones by 13% in the median and were mostly too high, most of all in the magnets Fe and FeSn, at 1.7 and 2.6 times the measured."}, "notes": ["BoltzTraP2 interpolated the bands from 432 irreducible k-points. The sums over the Fermi surface are at 300 K, without spin–orbit coupling. The plasma frequency is Drude's, unscreened. All electrons are taken to have one mean free path λ, which isn't calculated. Correlations that make electrons heavier are left out.", "These are the figures of the magnetic order that is given, and can change much with that order.", "The remaining notes are on the crystal's structure and ground state.", "r²SCAN can give a metal moments that are too large, or that the real one lacks, and can choose the wrong order."], "caution": "The crystal's structure or ground state is in some doubt; see the notes after the results.", "values": {"plasma_frequency_eV": 2.51, "rms_fermi_velocity_1e5_m_per_s": 2.95, "resistivity_times_mean_free_path_1e-16_ohm_m2": 26.2, "lowest_plasma_frequency_eV": 2.38, "highest_plasma_frequency_eV": 2.76, "resistivity_times_mean_free_path_along_best_axis_1e-16_ohm_m2": 23.0, "resistivity_times_mean_free_path_along_worst_axis_1e-16_ohm_m2": 28.1, "spin_polarisation_of_current_percent": 14}, "structure": {"cell": {"a": 4.291, "c": 6.19}, "sites": [["Hf", "1a", 0, 0, 0], ["V", "1d", 0.5, 0.5, 0.5], ["Rh", "4i", 0, 0.5, 0.2645], ["Zn", "1b", 0, 0, 0.5], ["Zn", "1c", 0.5, 0.5, 0]], "relaxed_in": "r²SCAN", "starting_structure": "a calculated one from the Open Quantum Materials Database"}, "ground_state": {"method": "r²SCAN", "program": "dft", "energy_above_hull_meV_per_atom": 16, "magnetic_order": "ferromagnetic", "kind_of_order_is_decided_in_this_method": false}, "notes_on_the_results": {"notes": ["The plasma frequency is 2.38 eV in the ab plane and 2.76 along c, with a root mean square of 2.51.", "The resistivity times λ is 28.1 × 10⁻¹⁶ Ω m² in the ab plane and 23.0 along c, with a harmonic mean of 26.2.", "The mean plasma frequency is 1.90 eV for the majority spin and 1.64 eV for the minority spin, which add in squares. In these sums the two spins have 0.30 and 0.09 states per eV and atom, with root-mean-square velocities of 2.54 and 3.99 × 10⁵ m/s. With one relaxation time, the current's spin polarisation is 14%, in favour of the majority spin.", "The remaining notes are on the crystal's structure and ground state.", "The magnetic order is undecided, since the lowest states are too close to rank with confidence."]}, "run_times": {"this_property": ["r²SCAN single point with band energies, 5 runs (8 atoms, 768 k-points, spin-polarised): from 14 s (bands at 75 k-points) to 26 s (bands at 320 k-points) on 16 vCPUs (AMD EPYC), summing to 95 s.", "BoltzTraP2, band interpolation and Boltzmann transport, 3 runs (8 atoms, 17 bands): from 7 s (75 irreducible k-points) to 9 s (432 irreducible k-points) on 4 vCPUs (AMD EPYC), summing to 23 s.", "Together these used 27 vCPU-minutes."]}}